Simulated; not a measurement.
{"formula": "InTaO4", "space_group": "C2/m", "property": "Seebeck coefficient against doping and temperature", "of": {"carriers": "electrons"}, "method": {"name": "Boltzmann equation at a constant relaxation time, on r²SCAN's bands with spin–orbit coupling", "program": "The DFT code and BoltzTraP2 26.3.1", "known_error": "In our only tests with gaps over 1 eV in r²SCAN, on three oxides and TiCoSb, whose gaps reach 2.2 eV, it fell short of all 14 measured coefficients, typically by a third."}, "notes": ["BoltzTraP2 interpolated the bands from 203 k-points that symmetry leaves distinct, and misses further points near the edges by about 1 meV.", "Each mass is that of one parabolic band with as many electrons and the same conductivity or Seebeck coefficient.", "The values without an axis are for grains of all orientations side by side. In so low a symmetry the axes are the conductivity's principal ones, which are found anew at each doping and temperature.", "While one sign of carrier conducts, the coefficient depends on how the relaxation time changes with energy, and not on its length. The second set of values has scattering in proportion to the density of states, which in doped crystals missed measurements by more, nearly always falling short, and sometimes had the wrong sign.", "The highest power factor is sought among the dopings of 10¹⁷ to 10²¹ per cm³ that give the coefficient the carriers' own sign, and leave the Fermi level within 0.5 eV of the gap.", "Doping only moves the Fermi level in the static crystal's bands, which is crude at 10²¹ per cm³. Phonon drag and polarons are left out, and whether the crystal can be so doped or so heated isn't calculated.", "The remaining notes are on the crystal's structure and ground state.", "In a wide-gap oxide of Ti, V, Nb, Ta, Mo or W, the gap in r²SCAN is typically 0 to 15% below the measured edge of absorption, by our tests."], "caution": "The crystal's structure or ground state is in some doubt; see the notes after the results.", "values": {"net_doping_per_cm3": [1e+18, 1e+19, 1e+20, 1e+21], "seebeck_coefficient_microvolt_per_K": {"300 K": [-450, -256, -96, -27], "600 K": [-545, -348, -167, -60], "900 K": [-611, -414, -226, -97]}, "seebeck_coefficient_with_scattering_by_density_of_states_microvolt_per_K": {"300 K": [-394, -204, -55, 25], "600 K": [-482, -286, -104, 28], "900 K": [-536, -339, -148, 6]}, "seebeck_coefficient_by_axis_microvolt_per_K": {"best conducting": {"300 K": [-449, -260, -101, -34], "600 K": [-554, -358, -178, -60], "900 K": [-618, -421, -232, -82]}, "second": {"300 K": [-454, -256, -94, -21], "600 K": [-542, -346, -164, -71], "900 K": [-615, -418, -232, -132]}, "third": {"300 K": [-445, -252, -88, -16], "600 K": [-533, -336, -152, -38], "900 K": [-590, -393, -203, -62]}}, "conductivity_over_relaxation_time_1e18_per_ohm_m_s": {"300 K": [0.038, 0.37, 3.4, 18], "600 K": [0.033, 0.33, 3.0, 16], "900 K": [0.026, 0.26, 2.4, 15]}, "conductivity_over_relaxation_time_by_axis_1e18_per_ohm_m_s": {"best conducting": {"300 K": [0.042, 0.42, 4.0, 27], "600 K": [0.038, 0.38, 3.6, 24], "900 K": [0.032, 0.32, 3.0, 20]}, "second": {"300 K": [0.042, 0.41, 3.8, 17], "600 K": [0.036, 0.36, 3.3, 17], "900 K": [0.029, 0.29, 2.7, 17]}, "third": {"300 K": [0.029, 0.29, 2.5, 9.1], "600 K": [0.024, 0.24, 2.1, 8.5], "900 K": [0.018, 0.18, 1.6, 7.5]}}, "fermi_level_above_the_conduction_band_bottom_eV": {"300 K": [-0.07, -0.01, 0.1, 0.34], "600 K": [-0.2, -0.08, 0.07, 0.31], "900 K": [-0.36, -0.18, 0.01, 0.28]}, "conductivity_mass_in_electron_masses": {"300 K": [0.75, 0.76, 0.83, 1.6], "600 K": [0.86, 0.87, 0.94, 1.7], "900 K": [1.1, 1.1, 1.2, 1.9]}, "seebeck_mass_in_electron_masses": {"300 K": [0.71, 0.72, 0.73, 0.89], "600 K": [0.74, 0.75, 0.77, 1.0], "900 K": [0.83, 0.83, 0.86, 1.2]}, "highest_power_factor_over_relaxation_time_1e10_W_per_m_K2_s": {"300 K": 3.3, "600 K": 8.4, "900 K": 14}, "doping_at_that_power_factor_per_cm3": {"300 K": 5e+19, "600 K": 1e+20, "900 K": 4e+20}, "seebeck_coefficient_at_that_power_factor_microvolt_per_K": {"300 K": -139, "600 K": -146, "900 K": -142}, "gap_of_these_bands_eV": 4.12}, "structure": {"cell": {"a": 13.255, "b": 3.889, "c": 6.949, "beta": 107.44}, "sites": [["In", "4i", 0.1928, 0, 0.2952], ["Ta", "4i", 0.0994, 0, 0.7135], ["O", "4i", 0.0509, 0, 0.3726], ["O", "4i", 0.1311, 0, 0.9861], ["O", "4i", 0.2465, 0, 0.6477], ["O", "4i", 0.3739, 0, 0.3069]], "relaxed_in": "r²SCAN", "starting_structure": "a calculated one from the Alexandria database"}, "ground_state": {"method": "r²SCAN", "program": "dft", "energy_above_hull_meV_per_atom": 55, "magnetic_order": "none"}, "notes_on_the_results": {"notes": ["The bands have a gap of 4.12 eV, against a gap of 4.13 eV without spin–orbit coupling.", "Within 0.3 eV of their bottom, the conduction bands have minima at Γ (one valley).", "The remaining notes are on the crystal's structure and ground state.", "The crystal lies 55 meV per atom above another structure of this formula, a measured one (COD 4329321) in space group P2/c."]}, "run_times": {"this_property": ["r²SCAN+SOC single point with band energies, 3 runs (12 atoms, 72 k-points): from 13 s (bands at 5 k-points) to 35 s (bands at 166 k-points) on 16 vCPUs (Intel Xeon), summing to 79 s.", "BoltzTraP2, band interpolation and Boltzmann transport (12 atoms, 11 bands, 203 irreducible k-points): 9 s on 4 vCPUs (AMD EPYC).", "BoltzTraP2, band interpolation and search for valleys (12 atoms, 11 bands, 203 irreducible k-points): 5 s on 4 vCPUs (AMD EPYC).", "Together these used 22 vCPU-minutes."]}}